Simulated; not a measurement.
{"material": "amorphous SiO₂/largely crystalline HfO₂ with an oxide layer of 75% Ac and 25% Sr", "family": "dipole layers between amorphous silica and largely crystalline hafnia", "design": {"dopant": "Ac", "codopant": "Sr", "share": 25}, "added_cations_1e14_per_cm2": {"Ac": 5.44, "Sr": 1.81}, "method": "Learned potentials made this structure. NEP89 quenched the two films, and PET-MAD relaxed them, and then, with every mass set to 25 u, melted the middle of the stack at 5000 K, held it at 3200 K for 4.5 ps, cooled it to 1400 K in 9 ps and then to 100 K, and relaxed it. r²SCAN at 500 eV (PAW, Γ point, dipole correction) then relaxed it for up to 12 steps, towards 0.12 eV/Å. Atoms tagged 0 stayed where the potentials put them, and those tagged 2 moved as one body. The undoped stacks' and crystalline oxides' values were calculated beforehand in the DFT code, with the same PAW files. A threshold shift is the vacuum step of a blank, which is the same stack with a layer of HfO₂, less this stack's.", "check_against_measurements": "This method missed its check: for six elements, differences between mean shifts were 0.32 V off, where 0.25 was allowed and predicting no change gives 0.44. That supports a large change's direction, and not its size. The other quantities are unchecked. No measured shift was compared for Ac. Measured with Sr alone, in other stacks: the most negative of five caps of unknown dose (Kirsch et al., Applied Physics Letters, 2008), whose shifts were 0.25 to 0.6 V in size (Sivasubramani et al., VLSI Symposium 2007).", "limits": "There is no silicon channel, gate metal or fixed charge, and the layer was put at the interface by hand. The potentials have no explicit long-range electrostatics. PET-MAD's energies favour large dipoles more than r²SCAN's do, so it probably exaggerates differences between layers. The slab's free faces can set its gap. The melt's height is fixed by an assumed volume for each oxide, which the added thickness mostly repeats.", "note": "This is one small glass. Its step scatters from glass to glass by 0.6 to 1.2 V, depending on the layer, so only the mean of many is a prediction. A state's shares are as the DFT code divides it among the atoms, and another division would give other shares.", "zero_of_the_shifts": "The blank only adds HfO₂ to HfO₂, which should shift nothing, yet its vacuum step lies 0.26 ± 0.05 V from that of the stack with no layer, for an unknown cause. So the zero of these shifts is unsure by about that much, and those from the blank were mostly more negative than the measured ones.", "threshold_shift_of_all_cells_V": {"mean": -0.721, "standard_error": 0.079, "cells": 128, "mean_from_the_stack_with_no_layer": -0.456}, "r2SCAN": {"vacuum_step_hafnia_less_silica_eV": -0.217, "slab_gap_eV": 3.731, "highest_filled_state_shares": {"O": 0.9, "Si": 0.0, "Hf": 0.04, "Ac": 0.06, "Sr": 0.0}, "lowest_empty_state_shares": {"O": 0.52, "Si": 0.01, "Hf": 0.42, "Ac": 0.05, "Sr": 0.01}, "threshold_shift_V": -1.458, "largest_force_left_eV_per_angstrom": 0.052, "dopants": {"Ac": {"effective_coordination_number": 5.12, "oxygen_bond_angstrom": 2.515, "share_of_its_oxygens_on_Si": 0.42, "share_of_its_oxygens_on_Hf": 0.67}, "Sr": {"effective_coordination_number": 5.35, "oxygen_bond_angstrom": 2.545, "share_of_its_oxygens_on_Si": 0.27, "share_of_its_oxygens_on_Hf": 0.82}}, "Si_O_Si_bridges": 42, "oxygens_on_one_Si": 12, "O_O_bonds": 0}, "structure_from_the_learned_potentials": {"cell_angstrom": [10.5, 10.5, 30.0], "elements": "O O O Si O O O Si Si Si O O O O Si O O O O O O O O O O Si Si O O O Si Si O Si O O Si O O O Si Si Si O Si O O Si O O O O O O O O Si O Si O O Si Si O Si O Si Si O Si O O O Hf O O Hf O O Hf O O O Hf O O Hf Hf Hf O O Hf Hf O O O Hf Hf O O O O O O O Hf O Hf Hf Hf O O O O O O O Hf O O Hf O O Hf O Hf O O O Hf Hf O Hf O O O O O O O O Hf Hf O O Ac O Ac Ac Sr O O O O O Ac O O O Sr Ac Ac O", "tags": "1001110110101101100000101001101011100010000010100111001000101100001101112212211111121222211122112122221221111212122211112211211111112121122221211111111111111111111", "positions_angstrom": [[8.257, 0.154, 12.352], [8.244, 7.063, 5.282], [1.873, 1.411, 7.101], [2.401, 0.943, 16.098], [3.227, 5.854, 12.701], [2.338, 6.265, 10.287], [1.326, 9.439, 7.37], [6.317, 5.051, 10.591], [9.992, 2.754, 9.714], [7.905, 9.722, 8.577], [7.98, 2.724, 13.032], [9.821, 8.393, 6.56], [7.076, 8.431, 12.348], [3.617, 0.838, 14.944], [4.308, 3.884, 6.49], [2.237, 0.598, 11.868], [7.14, 4.75, 14.568], [9.495, 9.501, 8.907], [7.973, 9.884, 5.367], [5.726, 4.216, 5.767], [7.394, 2.097, 5.634], [3.8, 10.243, 7.595], [10.369, 1.639, 12.773], [7.485, 3.846, 7.684], [7.308, 5.729, 9.507], [7.238, 3.66, 6.071], [0.405, 1.994, 6.85], [0.87, 2.609, 10.58], [5.824, 3.526, 10.146], [1.698, 5.361, 7.837], [2.699, 7.334, 13.402], [2.68, 9.256, 8.218], [3.422, 3.938, 10.671], [1.955, 9.52, 11.371], [8.86, 1.995, 10.598], [7.784, 0.582, 7.697], [1.443, 4.853, 6.307], [3.001, 4.612, 5.796], [1.115, 0.019, 15.866], [8.394, 4.509, 5.292], [8.338, 4.94, 8.542], [3.43, 1.327, 7.491], [1.965, 6.646, 8.776], [0.536, 7.417, 8.833], [6.923, 9.881, 11.647], [4.382, 4.26, 8.094], [9.455, 4.271, 9.528], [0.031, 8.687, 7.963], [7.431, 8.528, 7.539], [2.418, 9.566, 9.802], [2.896, 8.501, 12.251], [5.66, 0.271, 12.082], [0.649, 3.451, 6.214], [0.347, 5.81, 5.503], [7.14, 9.793, 10.005], [4.195, 2.248, 6.403], [9.213, 5.822, 5.818], [9.158, 5.789, 7.445], [7.95, 4.375, 13.249], [9.852, 1.128, 5.97], [3.592, 7.706, 14.682], [1.301, 1.929, 12.013], [8.248, 0.815, 6.143], [3.086, 7.684, 8.158], [8.273, 8.459, 6.124], [10.147, 2.132, 8.246], [3.485, 5.528, 11.134], [4.348, 3.353, 9.433], [3.798, 1.894, 8.963], [8.848, 1.638, 12.175], [0.44, 9.134, 11.64], [4.993, 5.977, 10.731], [9.192, 1.068, 22.442], [5.268, 9.904, 23.143], [2.225, 2.579, 16.334], [3.995, 2.762, 24.34], [5.468, 6.225, 22.83], [7.386, 2.798, 17.249], [9.592, 7.958, 21.88], [1.469, 4.544, 20.36], [6.546, 6.659, 16.557], [0.748, 4.202, 18.392], [5.666, 0.956, 18.383], [2.888, 7.787, 24.087], [8.182, 9.207, 17.486], [1.1, 4.438, 22.647], [5.362, 2.692, 22.8], [7.822, 1.025, 23.978], [0.43, 6.434, 22.63], [5.328, 2.672, 20.59], [8.811, 8.084, 15.062], [10.311, 7.838, 19.655], [2.648, 4.441, 23.95], [3.449, 9.742, 24.535], [8.962, 4.05, 22.115], [7.367, 6.732, 21.814], [0.03, 2.636, 22.907], [9.69, 1.398, 19.921], [6.067, 8.173, 23.632], [6.916, 6.012, 24.328], [3.854, 4.345, 22.305], [6.382, 4.41, 22.423], [4.327, 8.112, 18.516], [8.782, 9.546, 23.941], [1.194, 8.382, 23.177], [8.514, 7.283, 16.911], [5.355, 2.957, 15.399], [8.163, 5.356, 20.542], [6.538, 4.572, 16.467], [8.043, 7.646, 23.502], [10.239, 5.836, 20.485], [9.191, 2.695, 24.46], [9.946, 1.421, 17.992], [1.517, 2.771, 24.512], [1.618, 6.196, 24.391], [1.172, 0.779, 22.972], [1.769, 8.387, 19.528], [9.544, 3.476, 17.505], [8.58, 5.167, 17.004], [6.67, 4.584, 19.438], [10.279, 9.875, 22.379], [3.922, 7.815, 22.429], [10.236, 9.929, 20.358], [4.649, 4.536, 19.927], [6.206, 0.082, 24.718], [2.712, 4.147, 17.557], [4.802, 9.425, 20.853], [7.796, 0.802, 19.93], [0.586, 2.578, 20.874], [3.504, 7.669, 20.359], [6.838, 2.399, 19.237], [10.489, 7.54, 17.685], [7.954, 4.338, 23.826], [6.461, 0.08, 15.54], [6.485, 0.964, 22.414], [2.033, 6.355, 21.33], [2.166, 2.898, 12.962], [6.716, 2.777, 24.308], [9.346, 6.071, 23.838], [3.872, 0.966, 22.464], [4.073, 6.053, 24.349], [5.216, 1.235, 16.431], [2.747, 1.161, 24.111], [4.78, 4.176, 17.778], [8.779, 3.268, 19.536], [2.45, 7.91, 17.01], [1.155, 6.988, 13.763], [9.481, 7.696, 12.742], [9.118, 0.283, 15.975], [6.003, 8.283, 14.617], [2.935, 3.289, 19.6], [9.399, 5.084, 13.166], [3.344, 0.421, 17.339], [9.937, 2.956, 15.658], [2.934, 5.681, 19.116], [6.494, 9.063, 19.228], [5.033, 6.316, 20.73], [7.042, 4.936, 12.007], [2.243, 5.504, 16.238], [3.549, 0.901, 19.919], [0.916, 4.407, 14.462], [4.594, 2.039, 13.165], [8.327, 7.099, 19.253]]}, "structure_after_r2SCAN": {"cell_angstrom": [10.5, 10.5, 30.0], "elements": "O O O Si O O O Si Si Si O O O O Si O O O O O O O O O O Si Si O O O Si Si O Si O O Si O O O Si Si Si O Si O O Si O O O O O O O O Si O Si O O Si Si O Si O Si Si O Si O O O Hf O O Hf O O Hf O O O Hf O O Hf Hf Hf O O Hf Hf O O O Hf Hf O O O O O O O Hf O Hf Hf Hf O O O O O O O Hf O O Hf O O Hf O Hf O O O Hf Hf O Hf O O O O O O O O Hf Hf O O Ac O Ac Ac Sr O O O O O Ac O O O Sr Ac Ac O", "tags": "1001110110101101100000101001101011100010000010100111001000101100001101112212211111121222211122112122221221111212122211112211211111112121122221211111111111111111111", "positions_angstrom": [[8.182, 0.103, 12.311], [8.244, 7.063, 5.282], [1.873, 1.411, 7.101], [2.324, 0.799, 15.866], [3.256, 5.823, 12.654], [2.307, 6.202, 10.266], [1.326, 9.439, 7.37], [6.296, 5.08, 10.527], [9.954, 2.733, 9.71], [7.905, 9.722, 8.577], [7.812, 2.674, 12.87], [9.821, 8.393, 6.56], [7.006, 8.353, 12.253], [3.568, 0.729, 14.753], [4.308, 3.884, 6.49], [2.121, 0.53, 11.831], [7.002, 4.666, 14.463], [9.495, 9.501, 8.907], [7.973, 9.884, 5.367], [5.726, 4.216, 5.767], [7.394, 2.097, 5.634], [3.8, 10.243, 7.595], [10.272, 1.644, 12.704], [7.485, 3.846, 7.684], [7.3, 5.766, 9.456], [7.238, 3.66, 6.071], [0.405, 1.994, 6.85], [0.834, 2.588, 10.544], [5.85, 3.534, 10.097], [1.698, 5.361, 7.837], [2.642, 7.277, 13.318], [2.68, 9.256, 8.218], [3.446, 3.907, 10.668], [1.865, 9.466, 11.33], [8.806, 1.928, 10.517], [7.784, 0.582, 7.697], [1.443, 4.853, 6.307], [3.001, 4.612, 5.796], [1.076, -0.18, 15.615], [8.394, 4.509, 5.292], [8.338, 4.94, 8.542], [3.43, 1.327, 7.491], [1.965, 6.646, 8.776], [0.536, 7.417, 8.833], [6.855, 9.814, 11.603], [4.382, 4.26, 8.094], [9.428, 4.263, 9.543], [0.031, 8.687, 7.963], [7.431, 8.528, 7.539], [2.386, 9.566, 9.777], [2.824, 8.428, 12.154], [5.577, 0.196, 11.956], [0.649, 3.451, 6.214], [0.347, 5.81, 5.503], [7.106, 9.762, 9.961], [4.195, 2.248, 6.403], [9.213, 5.822, 5.818], [9.158, 5.789, 7.445], [7.847, 4.307, 13.173], [9.852, 1.128, 5.97], [3.538, 7.676, 14.581], [1.231, 1.875, 11.971], [8.248, 0.815, 6.143], [3.086, 7.684, 8.158], [8.273, 8.459, 6.124], [10.147, 2.132, 8.246], [3.486, 5.504, 11.098], [4.364, 3.344, 9.426], [3.798, 1.894, 8.963], [8.755, 1.587, 12.1], [0.35, 9.066, 11.538], [4.958, 5.987, 10.614], [9.081, 0.853, 22.211], [5.158, 9.69, 22.912], [2.084, 2.431, 16.08], [3.884, 2.547, 24.11], [5.357, 6.01, 22.599], [7.281, 2.579, 17.073], [9.482, 7.757, 21.652], [1.371, 4.32, 20.15], [6.45, 6.491, 16.488], [0.642, 3.995, 18.175], [5.548, 0.743, 18.203], [2.777, 7.572, 23.856], [8.182, 8.987, 17.348], [0.989, 4.223, 22.417], [5.251, 2.477, 22.569], [7.711, 0.81, 23.748], [0.319, 6.219, 22.399], [5.22, 2.459, 20.386], [8.683, 7.888, 14.896], [10.184, 7.646, 19.433], [2.537, 4.226, 23.719], [3.338, 9.527, 24.305], [8.86, 3.84, 21.898], [7.275, 6.506, 21.587], [-0.082, 2.421, 22.676], [9.584, 1.177, 19.708], [5.956, 7.958, 23.401], [6.806, 5.798, 24.097], [3.743, 4.13, 22.074], [6.271, 4.196, 22.192], [4.166, 7.963, 18.326], [8.671, 9.331, 23.71], [1.082, 8.168, 22.947], [8.439, 7.072, 16.743], [5.294, 2.812, 15.25], [8.07, 5.137, 20.293], [6.433, 4.405, 16.38], [7.932, 7.432, 23.271], [10.148, 5.632, 20.27], [9.08, 2.48, 24.229], [9.871, 1.209, 17.793], [1.406, 2.556, 24.282], [1.507, 5.981, 24.16], [1.061, 0.564, 22.741], [1.634, 8.161, 19.361], [9.436, 3.251, 17.318], [8.489, 4.958, 16.844], [6.565, 4.378, 19.187], [10.168, 9.66, 22.148], [3.81, 7.6, 22.198], [10.15, 9.728, 20.135], [4.547, 4.325, 19.715], [6.094, -0.133, 24.487], [2.603, 3.948, 17.362], [4.716, 9.214, 20.677], [7.697, 0.58, 19.711], [0.485, 2.36, 20.652], [3.385, 7.439, 20.144], [6.728, 2.166, 19.042], [10.401, 7.285, 17.486], [7.843, 4.124, 23.595], [6.374, -0.11, 15.394], [6.374, 0.749, 22.183], [1.944, 6.127, 21.153], [2.128, 2.843, 12.874], [6.604, 2.562, 24.078], [9.236, 5.856, 23.607], [3.76, 0.751, 22.234], [3.962, 5.838, 24.118], [5.137, 1.072, 16.252], [2.636, 0.946, 23.88], [4.669, 3.946, 17.589], [8.669, 3.053, 19.351], [2.298, 7.825, 16.801], [1.109, 6.89, 13.653], [9.399, 7.529, 12.615], [9.036, 0.084, 15.748], [5.958, 8.096, 14.519], [2.83, 3.065, 19.381], [9.312, 4.959, 13.084], [3.231, 0.307, 17.141], [9.777, 2.752, 15.471], [2.847, 5.459, 18.954], [6.377, 8.826, 19.007], [4.944, 6.113, 20.502], [6.996, 4.994, 11.946], [2.191, 5.351, 16.091], [3.455, 0.665, 19.702], [0.835, 4.28, 14.366], [4.564, 2.025, 13.025], [8.228, 6.853, 19.046]]}, "run_times": ["melt and quench of 2 cells with the learned potential PET-MAD, 64 runs (163 atoms): 2,123 to 6,211 s each on 4 vCPUs (AMD EPYC, Intel Xeon).", "r²SCAN relaxation, 128 runs (163 atoms): 343 to 2,501 s each on 16 vCPUs (AMD EPYC, Intel Xeon).", "HSE06 single point, 4 runs (163 atoms): 776 to 2,224 s each on 16 vCPUs (AMD EPYC, Intel Xeon)."]}